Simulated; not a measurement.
{"formula": "La2Pd4AgGe3", "space_group": "P-4m2", "property": "relaxed structure and formation energy", "method": {"name": "r²SCAN", "program": "dft", "known_error": "On alloys and other crystals with few anions or none in our tests, it missed measured formation enthalpies by 0.05 eV per atom and volumes by 1.5% on average. Its competing phases and elements may have used any of our builds. Put on one zero, their energies agreed within 0.13 meV per atom in nine of ten, but about one magnetic run in fifty ended in another state."}, "notes": ["A learned potential took the relaxation's first steps, and DFT finished it. No distortion of lower symmetry was looked for, except any that an order of spins or orbitals brings, so the crystal may be unstable against one.", "The hull is built from a list of measured and predicted phases of these elements, in the same method. Most of those were relaxed by a learned potential and then loosely by DFT, which in a few left the potential's cell as it was.", "In our tests the cohesive energies of 22 transition metals missed by 0.4 eV per atom on average, and a compound carries its elements' errors in proportion.", "The states at the Fermi level are averaged over about 0.1 eV.", "A label such as Pd1 counts that element's sites, in the structure's order.", "The formation energy is relative to double hcp La, fcc Pd (ferromagnetic in r²SCAN, unlike the real metal; the moments lower that metal by about 10 meV per Pd atom), fcc Ag and diamond Ge.", "Our list of phases has no other structure of this formula, so none was compared."], "values": {"formation_energy_eV_per_atom": -0.779, "energy_above_hull_meV_per_atom": 33, "cohesive_energy_eV_per_atom": 4.66, "band_gap_eV": 0.0, "states_at_fermi_level_per_eV_per_atom": 0.58, "unenhanced_sommerfeld_coefficient_mJ_per_K2_per_mol_of_atoms": 1.37, "density_g_per_cm3": 8.62, "volume_Å3_per_atom": 19.83, "magnetic_order": "none", "dimensions_of_bonding": 3, "is_polar": false, "nearest_neighbours_Å": {"Pd–Ge": 2.44, "Pd–Ag": 2.62, "La–Pd": 3.3}, "neighbours": {"La": "8 Pd (4 at 3.30 and 4 at 3.40 Å), 2 Ag at 3.36 Å and 6 Ge (2 at 3.36 and 4 at 3.38 Å) [1 more Ge at 3.86 Å]", "Pd1 and Pd2": "4 Ge at 2.54 Å, 4 Pd at 3.11 Å and 4 La at 3.40 Å", "Pd3": "3 Ge (1 at 2.44 and 2 at 2.62 Å), 2 Ag at 2.62 Å and 4 La at 3.30 Å", "Ag": "4 Pd at 2.62 Å, 4 Ge at 3.11 Å and 4 La at 3.36 Å [distorted cuboctahedron]", "Ge1": "4 Pd at 2.62 Å, 4 Ag at 3.11 Å and 4 La at 3.36 Å [distorted cuboctahedron]", "Ge2": "5 Pd (1 at 2.44 and 4 at 2.54 Å) and 4 La at 3.38 Å [1 more La at 3.86 Å]"}, "lowest_mixture_of_other_formulas": [{"formula": "La2Pd3Ge3", "space_group": "Pmmn", "share_of_atoms": 0.533, "formation_energy_eV_per_atom": -0.944, "structure_is_by_analogy": true}, {"formula": "LaPd3Ge2", "space_group": "C2/m", "share_of_atoms": 0.286, "formation_energy_eV_per_atom": -0.835, "structure_is_from": "Alexandria"}, {"formula": "Ag", "share_of_atoms": 0.1}, {"formula": "La4Pd12Ge", "space_group": "Im-3m", "share_of_atoms": 0.081, "formation_energy_eV_per_atom": -0.857, "structure_is_by_analogy": true}], "energy_above_that_mixture_meV_per_atom": 33}, "structure": {"cell": {"a": 4.393, "c": 10.277}, "sites": [["La", "2g", 0, 0.5, 0.252], ["Pd", "1a", 0, 0, 0], ["Pd", "1b", 0.5, 0.5, 0], ["Pd", "2g", 0, 0.5, 0.6395], ["Ag", "1c", 0.5, 0.5, 0.5], ["Ge", "1d", 0, 0, 0.5], ["Ge", "2g", 0, 0.5, 0.8766]], "relaxed_in": "r²SCAN", "before_relaxation": {"source": "a calculated one from the Alexandria database", "space_group": "P-4m2", "cell": {"a": 4.383, "c": 10.507}, "sites": [["La", "2g", 0, 0.5, 0.2523], ["Pd", "1a", 0, 0, 0], ["Pd", "1b", 0.5, 0.5, 0], ["Pd", "2g", 0, 0.5, 0.6439], ["Ag", "1c", 0.5, 0.5, 0.5], ["Ge", "1d", 0, 0, 0.5], ["Ge", "2g", 0, 0.5, 0.8774]]}}, "notes_on_the_results": {"notes": ["No lower state came from starting with parallel or opposed spins."]}, "run_times": {"relaxation_and_ground_state": ["The learned potential PET-MAD, first guess at the structure, which DFT may not use (10 atoms): 11 s on 4 vCPUs (AMD EPYC).", "r²SCAN single point, 9 runs (10 atoms): from 10 s (196 k-points, light settings) to 33 s (192 k-points, spin-polarised, light settings) on 4 vCPUs (AMD EPYC), summing to 3.4 min.", "r²SCAN single point, 3 runs (20 atoms, spin-polarised, light settings): from 19 s (98 k-points) to 39 s (128 k-points) on 16 vCPUs (AMD EPYC), summing to 80 s.", "r²SCAN relaxation (10 atoms, 196 k-points, 5 steps): 12 s on 16 vCPUs (AMD EPYC).", "r²SCAN single point with band energies (10 atoms, 256 k-points, bands at 115 k-points): 16 s on 16 vCPUs (AMD EPYC).", "Together these used 43 vCPU-minutes."]}}